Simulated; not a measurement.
{"formula": "SrY5", "space_group": "Amm2", "property": "electric field gradients and quadrupole couplings", "method": {"name": "r²SCAN", "program": "dft", "known_error": "In our tests on 74 crystals, none a known magnet or with a U, 83 quadrupole couplings lay typically 10% from the measured ones, but small ones can be far off, and in four salts with nearly degenerate d orbitals Fe's Mössbauer splittings were mostly 1.6 to 3 times too large."}, "notes": ["The gradients are for atoms at rest. Vzz is the tensor's principal value of largest size. A coupling is the size of eQVzz/h, for the isotope's tabulated quadrupole moment Q (Stone, IAEA, INDC(NDS)-0833, 2021). A site's number counts its element's sites in the structure's order.", "The gradients are those of the magnetic state, whose order, uneven filling of the orbitals or slight distortion can give a site a gradient or an asymmetry that the structure's symmetry forbids. Where it makes a site's atoms differ, the largest is given. An NQR line leaves out the hyperfine field of that order, which would split it.", "The remaining notes are on the crystal's structure and ground state.", "r²SCAN can give a metal moments that are too large, or that the real one lacks, and can choose the wrong order."], "caution": "Some of these results are doubtful; see the notes after them.", "structure": {"cell": {"a": 6.037, "b": 3.686, "c": 19.438}, "sites": [["Sr", "2a", 0, 0, 0], ["Y", "2a", 0, 0, 0.3275], ["Y", "2a", 0, 0, 0.6715], ["Y", "2b", 0.5, 0, 0.1128], ["Y", "2b", 0.5, 0, 0.4377], ["Y", "2b", 0.5, 0, 0.7759]], "relaxed_in": "r²SCAN", "starting_structure": "a calculated one from the Alexandria database"}, "values": {"sites": {"Sr": {"Vzz_1e21_V_per_m2": -2.93, "asymmetry": 0.94, "Vzz_axis": "along c", "isotope": "87Sr", "quadrupole_coupling_size_MHz": 21.6, "highest_NQR_line_MHz": 3.33}, "Y1": {"Vzz_1e21_V_per_m2": 1.94, "asymmetry": 0.23}, "Y2": {"Vzz_1e21_V_per_m2": 1.89, "asymmetry": 0.57}, "Y3": {"Vzz_1e21_V_per_m2": -1.32, "asymmetry": 0.68}, "Y4": {"Vzz_1e21_V_per_m2": 2.59, "asymmetry": 0.59}, "Y5": {"Vzz_1e21_V_per_m2": -0.59, "asymmetry": 0.93}}}, "ground_state": {"method": "r²SCAN", "program": "dft", "energy_above_hull_meV_per_atom": 101, "magnetic_order": "ferromagnetic"}, "notes_on_the_results": {"notes": ["At Y1, Y2, Y3, Y4 and Y5, a coarser mesh of k-points may change the gradient by up to a quarter, or by 0.04 × 10²¹ V/m² where it is small.", "Where the asymmetry is near 1, Vzz's sign and axis say little."]}, "run_times": {"this_property": ["r²SCAN single point with electric field gradients, 2 runs (6 atoms, spin-polarised): 53 s (972 k-points) and 67 s (1,800 k-points) on 16 vCPUs (AMD EPYC)."]}}